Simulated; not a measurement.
{"material": "amorphous Si₆₀B₃₄P₆ oxide", "family": "silicate glasses and oxynitrides", "design": {"base": "Si", "second": "B", "second_percent": 34, "third": "P", "third_percent": 6, "fourth": null, "fourth_percent": 0, "nitrogen": 0}, "nominal_atomic_percent": {"B": 11.89, "O": 65.03, "P": 2.1, "Si": 20.98}, "method": "One cell of this glass, which learned potentials quenched from the melt and DFT then relaxed. One cell's values scatter about the glass's. Springs kept the hot anions from pairing. So fast a quench leaves more disorder than a real glass has, and the composition may really crystallise or unmix. VASP then calculated the cells in r²SCAN+rVV10 at one k-point, without spin. A cell counts as relaxed if no force is over 0.15 eV/Å. A learned potential proposes how the ions follow a strain or a field, and directions in which it slides are pinned. That can leave one cell's modulus a fifth too high. The moduli are Voigt's averages, an upper bound. Neighbours are counted within 1.32 times the cation's usual distance to its three nearest anions, and their means are over the cations. The mean bond length averages each kind of bond's median. The formation energy is from the elements' crystals and molecules, whose runs had their own cutoff and k-meshes, with no correction. The electrons' responses are plain r²SCAN's. The spectrum is of independent electrons on a finer mesh, with the empty bands raised by HSE06's shift. Tauc's line is fitted where α is 30,000 to 200,000 per cm, and no gap is given where it ends well below the cells' lowest transitions. The index is at 633 nm, from ε∞ in a finite field, with that spectrum's dispersion.", "check_against_measurements": {"summary": "Against measurements on dense films and bulk glasses of oxides and oxynitrides, this method's mean error, and its root-mean-square error in a change, were: density 1% low and 5% (45 cases); Young's modulus 18% low and 21% (29 cases); index 1% high and 3% (34 cases); dielectric constant κ 3% low and 37% (76 cases); Tauc gap 13% low and 23% (31 cases, and 1 with no value). Over amorphous materials of all sorts, they were 1% high and 2% for 50 bond lengths, and 1% high and 13% for 53 coordination numbers. No formation energy or thermal conductivity was compared.", "properties": {"density": {"bar": "met", "least_change_taken_as_resolved": "12%"}, "Young's modulus": {"bar": "missed, with an error in a change of 21% (23% among films), against a bar of 11% and 64% for predicting no change", "least_change_taken_as_resolved": "26%"}, "refractive index": {"bar": "missed, with an error in a change of 4.1% among films, against a bar of 3.5% and 19% for predicting no change", "least_change_taken_as_resolved": "7%"}, "dielectric constant κ": {"bar": "missed, with an error in a change of 37% (45% among films), against a bar of 15% and 90% for predicting no change", "least_change_taken_as_resolved": "45%"}, "Tauc gap": {"bar": "missed, with an error in a change of 23%, against a bar of 9% and 39% for predicting no change", "least_change_taken_as_resolved": "26%"}, "mean bond length": {"bar": "missed, with an error in a change of 2.7% among films, against a bar of 2% and 22% for predicting no change", "least_change_taken_as_resolved": "4%"}, "mean coordination number": {"bar": "missed, with an error in a change of 13% (15% among films), against a bar of 10% and 69% for predicting no change", "least_change_taken_as_resolved": "17%"}}}, "atoms_in_the_cell": {"B": 12, "O": 65, "P": 2, "Si": 21}, "density_g_per_cm3": 2.147, "youngs_modulus_gpa": 47.627, "mean_coordination": 3.629, "mean_bond_length_angstrom": 1.545, "formation_energy_ev_per_atom": -2.786, "static_dielectric_constant": 3.749, "refractive_index": 1.47, "tauc_gap_ev": 8.088, "bulk_modulus_gpa": 24.664, "shear_modulus_gpa": 20.212, "electronic_dielectric_constant": 2.138, "hse06_gap_between_levels_at_gamma_ev": 7.012, "failures": [], "structure_from_the_learned_potential": {"cubic_cell_side_angstrom": 11.215, "positions_angstrom": {"B": [[0.103, 5.129, 6.507], [10.937, 4.354, 2.773], [4.095, 10.611, 0.367], [7.761, 8.798, 7.178], [9.307, 3.696, 6.378], [0.304, 10.671, 10.242], [11.097, 2.024, 2.171], [5.81, 1.648, 3.941], [3.757, 1.477, 10.687], [6.826, 8.929, 4.954], [10.763, 6.652, 0.438], [7.616, 2.121, 5.552]], "O": [[4.471, 1.697, 3.718], [11.189, 10.374, 0.311], [0.568, 6.064, 10.963], [2.951, 6.604, 9.964], [0.097, 2.296, 0.85], [3.513, 3.513, 5.462], [3.056, 6.759, 7.339], [0.381, 0.758, 9.872], [3.356, 0.152, 10.728], [3.312, 9.176, 2.919], [1.652, 10.891, 7.161], [10.715, 3.082, 2.996], [5.015, 0.023, 1.176], [8.363, 3.253, 5.5], [10.076, 9.746, 2.572], [3.347, 2.297, 0.476], [5.99, 8.326, 4.044], [9.54, 2.423, 10.126], [0.861, 6.037, 5.86], [9.257, 3.331, 7.68], [2.107, 1.391, 4.867], [7.698, 8.189, 8.383], [6.375, 2.305, 0.696], [1.078, 9.947, 4.016], [3.674, 1.343, 6.909], [10.243, 4.574, 5.891], [7.129, 2.518, 9.056], [10.057, 10.941, 4.894], [0.946, 8.344, 7.105], [8.706, 9.761, 6.923], [2.94, 9.0, 8.645], [2.536, 7.206, 1.263], [6.509, 9.331, 10.4], [8.405, 4.77, 9.634], [5.017, 7.377, 1.998], [7.568, 0.044, 0.728], [7.371, 4.71, 0.842], [11.041, 7.838, 1.051], [8.912, 9.087, 0.252], [7.443, 6.784, 2.612], [9.489, 6.198, 0.323], [3.89, 9.268, 0.42], [0.521, 9.704, 9.312], [2.516, 4.702, 0.624], [8.106, 0.965, 6.079], [6.762, 9.108, 1.832], [4.837, 4.135, 1.705], [7.583, 10.003, 4.598], [6.332, 2.169, 5.076], [5.485, 4.16, 10.319], [0.63, 2.28, 7.266], [2.458, 7.876, 4.994], [6.848, 8.418, 6.217], [5.138, 7.587, 8.88], [6.635, 1.1, 2.998], [0.476, 4.774, 7.807], [5.124, 3.445, 7.693], [2.611, 3.24, 2.883], [7.087, 6.823, 10.538], [2.639, 3.59, 8.031], [11.184, 5.524, 2.538], [4.582, 1.814, 9.658], [0.825, 3.246, 9.68], [0.037, 0.825, 2.747], [3.34, 10.368, 5.291]], "P": [[6.403, 7.797, 2.612], [1.09, 3.365, 8.135]], "Si": [[11.09, 2.156, 10.475], [6.569, 7.953, 9.519], [1.517, 9.539, 8.05], [8.574, 3.254, 9.126], [10.304, 9.241, 1.058], [6.022, 3.878, 0.63], [3.315, 3.601, 1.441], [8.116, 5.655, 10.965], [3.753, 2.969, 6.981], [3.668, 8.255, 1.658], [1.853, 7.225, 6.339], [6.368, 0.876, 1.415], [5.587, 2.999, 9.185], [8.64, 10.735, 5.615], [2.632, 0.398, 6.089], [2.543, 9.334, 4.314], [10.938, 10.679, 3.569], [3.532, 7.481, 8.732], [2.143, 6.17, 0.083], [7.441, 9.671, 0.463], [3.145, 2.488, 4.231]]}}, "structure_relaxed_by_dft": {"cubic_cell_side_angstrom": 11.21, "positions_angstrom": {"B": [[0.115, 5.125, 6.49], [10.954, 4.367, 2.779], [4.089, 10.594, 0.35], [7.754, 8.8, 7.186], [9.301, 3.699, 6.372], [0.305, 10.664, 10.24], [11.108, 2.035, 2.175], [5.791, 1.649, 3.941], [3.741, 1.47, 10.676], [6.824, 8.925, 4.954], [10.75, 6.644, 0.446], [7.601, 2.116, 5.551]], "O": [[4.451, 1.706, 3.706], [11.188, 10.36, 0.315], [0.562, 6.072, 10.95], [2.954, 6.592, 9.956], [0.103, 2.317, 0.854], [3.493, 3.518, 5.458], [3.065, 6.753, 7.331], [0.382, 0.762, 9.882], [3.341, 0.141, 10.713], [3.322, 9.175, 2.906], [1.661, 10.884, 7.161], [10.735, 3.095, 3.009], [5.015, 0.017, 1.152], [8.354, 3.247, 5.501], [10.07, 9.749, 2.576], [3.321, 2.283, 0.473], [5.997, 8.309, 4.037], [9.54, 2.426, 10.119], [0.873, 6.037, 5.847], [9.247, 3.358, 7.682], [2.093, 1.392, 4.867], [7.698, 8.19, 8.393], [6.361, 2.302, 0.694], [1.089, 9.954, 4.007], [3.678, 1.347, 6.9], [10.248, 4.569, 5.879], [7.124, 2.512, 9.053], [10.065, 10.946, 4.893], [0.957, 8.337, 7.101], [8.712, 9.752, 6.922], [2.947, 8.992, 8.641], [2.538, 7.189, 1.263], [6.502, 9.332, 10.401], [8.381, 4.766, 9.648], [5.025, 7.371, 1.989], [7.571, 0.046, 0.735], [7.351, 4.707, 0.86], [11.024, 7.828, 1.07], [8.909, 9.081, 0.252], [7.442, 6.777, 2.607], [9.483, 6.172, 0.347], [3.892, 9.248, 0.408], [0.528, 9.701, 9.307], [2.497, 4.689, 0.609], [8.095, 0.955, 6.07], [6.763, 9.099, 1.833], [4.811, 4.122, 1.702], [7.602, 9.984, 4.59], [6.312, 2.16, 5.081], [5.475, 4.161, 10.315], [0.633, 2.287, 7.264], [2.475, 7.883, 4.988], [6.823, 8.436, 6.23], [5.142, 7.577, 8.885], [6.616, 1.096, 2.997], [0.495, 4.775, 7.794], [5.123, 3.448, 7.687], [2.585, 3.238, 2.878], [7.085, 6.828, 10.553], [2.642, 3.582, 8.04], [11.21, 5.532, 2.535], [4.576, 1.814, 9.656], [0.825, 3.252, 9.672], [0.048, 0.83, 2.739], [3.348, 10.374, 5.281]], "P": [[6.404, 7.79, 2.608], [1.093, 3.369, 8.133]], "Si": [[11.09, 2.164, 10.473], [6.57, 7.951, 9.525], [1.523, 9.532, 8.049], [8.566, 3.256, 9.125], [10.299, 9.236, 1.064], [6.006, 3.875, 0.634], [3.29, 3.589, 1.432], [8.104, 5.651, 10.982], [3.751, 2.975, 6.977], [3.67, 8.243, 1.65], [1.865, 7.224, 6.327], [6.36, 0.873, 1.412], [5.583, 2.997, 9.18], [8.648, 10.728, 5.614], [2.631, 0.4, 6.086], [2.555, 9.34, 4.302], [10.941, 10.684, 3.565], [3.537, 7.472, 8.729], [2.137, 6.161, 0.074], [7.441, 9.67, 0.465], [3.125, 2.49, 4.225]]}}, "run_times": ["melt and quench on the learned potential PET-MAD-S 1.6 (with VASP's single points, to correct its pressure), 6 runs (100 atoms): 6,182 to 6,832 s each on 4 vCPUs (AMD EPYC).", "r²SCAN+rVV10 relaxation in VASP, 6 runs (100 atoms): 322 to 499 s each on 16 vCPUs (AMD EPYC).", "r²SCAN response to a field in VASP, 4 runs (100 atoms): 1,145 to 1,957 s each on 16 vCPUs (AMD EPYC).", "r²SCAN+rVV10 force constants in VASP, 4 runs (100 atoms): 350 to 1,058 s each on 16 vCPUs (AMD EPYC, Intel Xeon).", "r²SCAN+rVV10 elastic constants in VASP, 5 runs (100 atoms): 1,017 to 1,250 s each on 16 vCPUs (AMD EPYC).", "HSE06 levels in VASP, 4 runs (100 atoms): 109 to 164 s each on 16 vCPUs (AMD EPYC, Intel Xeon).", "r²SCAN optical spectrum in VASP, 4 runs (100 atoms): 325 to 1,062 s each on 16 vCPUs (AMD EPYC, Intel Xeon).", "r²SCAN response to a field in VASP (again, by damped steps, as the Born charges had missed their sum rule), 3 runs (100 atoms): 1,263 to 2,588 s each on 16 vCPUs (AMD EPYC, Intel Xeon).", "r²SCAN+rVV10 elastic constants in VASP, with no result: 1,216 s on 16 vCPUs (AMD EPYC)."]}